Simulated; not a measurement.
{"material": "amorphous SiO₂/largely crystalline HfO₂ with an oxide layer of 75% Ta and 25% Sn", "family": "dipole layers between amorphous silica and largely crystalline hafnia", "design": {"dopant": "Ta", "codopant": "Sn", "share": 25}, "added_cations_1e14_per_cm2": {"Sn": 1.81, "Ta": 5.44}, "method": "Learned potentials made this structure. NEP89 quenched the two films, and PET-MAD relaxed them, and then, with every mass set to 25 u, melted the middle of the stack at 5000 K, held it at 3200 K for 4.5 ps, cooled it to 1400 K in 9 ps and then to 100 K, and relaxed it. r²SCAN at 500 eV (PAW, Γ point, dipole correction) then relaxed it for up to 12 steps, towards 0.12 eV/Å. Atoms tagged 0 stayed where the potentials put them, and those tagged 2 moved as one body. The undoped stacks' and crystalline oxides' values were calculated beforehand in the DFT code, with the same PAW files. A threshold shift is the vacuum step of a blank, which is the same stack with a layer of HfO₂, less this stack's.", "check_against_measurements": "This method missed its check: for six elements, differences between mean shifts were 0.32 V off, where 0.25 was allowed and predicting no change gives 0.44. That supports a large change's direction, and not its size. The other quantities are unchecked. No measured shift was compared for Sn.", "limits": "There is no silicon channel, gate metal or fixed charge, and the layer was put at the interface by hand. The potentials have no explicit long-range electrostatics. PET-MAD's energies favour large dipoles more than r²SCAN's do, so it probably exaggerates differences between layers. The slab's free faces can set its gap. The melt's height is fixed by an assumed volume for each oxide, which the added thickness mostly repeats.", "note": "This is one small glass. Its step scatters from glass to glass by 0.6 to 1.2 V, depending on the layer, so only the mean of many is a prediction. A state's shares are as the DFT code divides it among the atoms, and another division would give other shares.", "zero_of_the_shifts": "The blank only adds HfO₂ to HfO₂, which should shift nothing, yet its vacuum step lies 0.26 ± 0.05 V from that of the stack with no layer, for an unknown cause. So the zero of these shifts is unsure by about that much, and those from the blank were mostly more negative than the measured ones. This layer's mean shift is negative from the blank and positive from the stack with no layer, so the calculation doesn't show which way it moves a threshold.", "threshold_shift_of_all_cells_V": {"mean": -0.155, "standard_error": 0.073, "cells": 118, "mean_from_the_stack_with_no_layer": 0.145}, "r2SCAN": {"vacuum_step_hafnia_less_silica_eV": -1.785, "slab_gap_eV": 3.963, "highest_filled_state_shares": {"Si": 0.01, "O": 0.96, "Hf": 0.01, "Ta": 0.02, "Sn": 0.0}, "lowest_empty_state_shares": {"Si": 0.04, "O": 0.55, "Hf": 0.02, "Ta": 0.12, "Sn": 0.27}, "threshold_shift_V": -0.237, "largest_force_left_eV_per_angstrom": 0.065, "dopants": {"Sn": {"effective_coordination_number": 4.18, "oxygen_bond_angstrom": 1.977, "share_of_its_oxygens_on_Si": 0.62, "share_of_its_oxygens_on_Hf": 0.0}, "Ta": {"effective_coordination_number": 4.91, "oxygen_bond_angstrom": 1.929, "share_of_its_oxygens_on_Si": 0.22, "share_of_its_oxygens_on_Hf": 0.56}}, "Si_O_Si_bridges": 42, "oxygens_on_one_Si": 12, "O_O_bonds": 0}, "structure_from_the_learned_potentials": {"cell_angstrom": [10.5, 10.5, 30.0], "elements": "Si O Si O Si O Si Si O O O Si O Si O O O Si O O O O Si O Si O O O O Si O O O O O O Si Si Si Si Si O O O O O Si O O O O O O O O O Si O O O Si Si O O O Si O Si O O Si Si O O Hf Hf O O Hf O Hf O O O O Hf Hf O Hf O Hf O O Hf O O O O O Hf O Hf O O O O Hf O O O O Hf O O Hf O O Hf Hf O O Hf O Hf Hf O Hf O O O Hf O O O Hf O O O O O O Hf Hf O O O O O O O Ta Ta Ta Sn O Sn O Ta O O O O Ta O O O O O O Ta O", "tags": "010100001111110111111101100110010010111010000111100000100001010011010010121221122121122112221112211121211111221211112211122212121221221222121222111111111111111111111111111", "positions_angstrom": [[3.743, 9.258, 7.496], [5.419, 1.351, 11.051], [0.996, 9.025, 6.655], [1.773, 4.415, 12.394], [5.669, 6.847, 7.662], [3.729, 0.395, 7.71], [1.188, 6.043, 6.335], [9.689, 3.949, 6.104], [8.581, 9.798, 9.887], [3.16, 0.38, 12.519], [9.785, 3.661, 12.391], [8.704, 0.895, 9.516], [9.793, 8.874, 12.037], [0.316, 4.763, 11.794], [6.398, 7.084, 9.087], [7.141, 9.52, 12.221], [5.482, 6.167, 12.168], [1.43, 8.9, 14.658], [0.258, 4.638, 10.169], [8.974, 1.599, 10.964], [5.128, 6.723, 15.643], [4.804, 4.001, 10.861], [3.985, 4.706, 6.457], [9.374, 1.421, 13.742], [2.601, 4.312, 13.774], [5.349, 4.508, 5.531], [6.988, 3.467, 7.364], [7.223, 4.99, 10.594], [2.912, 2.177, 10.596], [10.188, 5.199, 8.77], [9.614, 4.097, 7.731], [0.846, 1.533, 12.082], [8.946, 6.193, 9.054], [3.477, 3.138, 6.695], [1.263, 7.802, 10.566], [4.702, 2.614, 8.777], [6.003, 4.714, 11.655], [8.384, 9.023, 11.279], [4.482, 2.501, 10.37], [4.295, 1.884, 7.392], [9.612, 0.5, 15.08], [2.595, 9.152, 6.347], [4.532, 5.652, 7.707], [8.241, 4.316, 5.398], [0.747, 9.041, 8.265], [10.461, 6.296, 12.232], [0.532, 7.805, 12.018], [7.86, 7.46, 11.121], [1.556, 8.341, 13.138], [8.18, 1.117, 6.36], [0.695, 7.567, 5.988], [9.844, 1.242, 8.37], [0.072, 10.287, 6.166], [0.232, 5.026, 5.518], [1.746, 10.351, 10.309], [2.716, 5.594, 5.932], [6.854, 4.629, 6.213], [5.634, 1.477, 6.58], [7.288, 1.22, 8.771], [5.914, 1.28, 14.056], [9.772, 1.103, 6.718], [9.838, 2.038, 12.304], [5.046, 8.304, 7.16], [3.22, 8.6, 8.889], [6.517, 3.774, 12.837], [7.603, 6.382, 9.905], [6.85, 6.189, 6.723], [1.754, 8.947, 9.535], [0.929, 5.877, 7.946], [10.278, 2.436, 5.92], [2.187, 0.974, 11.396], [7.044, 1.832, 7.275], [1.544, 7.598, 15.618], [2.927, 3.208, 22.589], [5.398, 1.483, 19.42], [1.678, 6.7, 24.175], [5.782, 4.955, 24.599], [8.459, 5.598, 16.718], [2.828, 10.089, 20.452], [0.532, 4.951, 24.602], [1.679, 3.203, 24.175], [6.781, 1.41, 20.84], [8.177, 3.202, 22.589], [6.87, 0.14, 18.685], [2.912, 5.263, 17.076], [9.59, 8.45, 23.071], [6.928, 3.203, 24.176], [3.979, 8.443, 20.971], [2.555, 3.111, 20.438], [0.534, 8.451, 24.596], [4.341, 8.455, 23.071], [5.456, 10.204, 22.786], [3.516, 8.218, 17.197], [2.719, 3.255, 16.765], [1.59, 1.313, 20.167], [0.534, 1.453, 24.598], [8.176, 6.706, 22.589], [9.301, 1.562, 20.862], [1.226, 3.32, 18.511], [2.785, 6.748, 20.467], [2.975, 4.956, 24.547], [7.93, 6.917, 20.539], [0.204, 6.699, 22.786], [1.578, 9.765, 18.377], [9.413, 8.519, 20.954], [4.007, 3.235, 18.935], [8.083, 10.243, 20.401], [4.872, 8.896, 13.406], [0.206, 3.203, 22.785], [2.925, 10.202, 22.588], [6.149, 5.32, 17.66], [9.591, 4.951, 23.072], [1.529, 8.502, 20.694], [4.045, 4.838, 20.967], [0.536, 1.147, 18.274], [0.074, 9.746, 14.753], [8.226, 1.456, 24.547], [1.677, 10.201, 24.172], [0.154, 8.384, 19.272], [4.046, 1.477, 20.959], [2.302, 1.307, 17.196], [9.591, 1.453, 23.071], [5.783, 1.453, 24.601], [6.927, 6.704, 24.174], [8.096, 3.121, 20.489], [2.976, 8.453, 24.546], [7.543, 3.803, 17.217], [2.975, 1.455, 24.54], [6.701, 5.273, 20.416], [8.222, 4.954, 24.544], [4.341, 4.954, 23.072], [9.332, 4.848, 20.921], [8.226, 8.454, 24.547], [8.175, 10.204, 22.59], [0.066, 5.012, 19.253], [5.455, 3.203, 22.787], [2.926, 6.703, 22.589], [5.784, 8.456, 24.598], [6.952, 8.548, 20.369], [0.202, 10.202, 22.785], [9.306, 6.766, 19.07], [4.343, 1.453, 23.07], [6.929, 10.203, 24.176], [5.455, 6.705, 22.784], [8.187, 10.266, 15.382], [6.533, 3.168, 19.005], [1.312, 6.678, 18.942], [3.983, 3.515, 13.488], [6.822, 4.157, 15.375], [9.601, 10.184, 18.919], [7.01, 6.698, 16.176], [5.192, 4.922, 19.296], [3.242, 6.67, 15.968], [5.125, 0.178, 12.614], [9.072, 3.571, 18.674], [6.339, 7.7, 12.989], [4.248, 6.486, 19.106], [6.915, 10.453, 16.762], [7.212, 1.82, 16.738], [7.138, 8.378, 16.973], [1.522, 4.844, 20.652], [4.502, 2.946, 16.057], [5.597, 3.08, 14.418], [2.989, 5.801, 14.284], [7.544, 7.109, 14.408], [2.595, 9.886, 15.246], [4.079, 0.001, 18.866], [1.86, 3.551, 15.017], [5.082, 10.445, 16.404], [3.301, 10.031, 17.015], [10.128, 1.24, 16.45]]}, "structure_after_r2SCAN": {"cell_angstrom": [10.5, 10.5, 30.0], "elements": "Si O Si O Si O Si Si O O O Si O Si O O O Si O O O O Si O Si O O O O Si O O O O O O Si Si Si Si Si O O O O O Si O O O O O O O O O Si O O O Si Si O O O Si O Si O O Si Si O O Hf Hf O O Hf O Hf O O O O Hf Hf O Hf O Hf O O Hf O O O O O Hf O Hf O O O O Hf O O O O Hf O O Hf O O Hf Hf O O Hf O Hf Hf O Hf O O O Hf O O O Hf O O O O O O Hf Hf O O O O O O O Ta Ta Ta Sn O Sn O Ta O O O O Ta O O O O O O Ta O", "tags": "010100001111110111111101100110010010111010000111100000100001010011010010121221122121122112221112211121211111221211112211122212121221221222121222111111111111111111111111111", "positions_angstrom": [[3.743, 9.258, 7.496], [5.356, 1.332, 11.015], [0.996, 9.025, 6.655], [1.755, 4.419, 12.368], [5.669, 6.847, 7.662], [3.729, 0.395, 7.71], [1.188, 6.043, 6.335], [9.689, 3.949, 6.104], [8.587, 9.796, 9.856], [3.089, 0.507, 12.57], [9.743, 3.703, 12.363], [8.698, 0.895, 9.502], [9.783, 8.87, 11.982], [0.3, 4.781, 11.778], [6.398, 7.084, 9.087], [7.137, 9.553, 12.19], [5.486, 6.11, 12.208], [1.315, 8.961, 14.606], [0.263, 4.636, 10.16], [8.913, 1.625, 10.939], [4.981, 6.903, 15.621], [4.782, 3.989, 10.87], [3.985, 4.706, 6.457], [9.292, 1.491, 13.696], [2.562, 4.379, 13.76], [5.349, 4.508, 5.531], [6.988, 3.467, 7.364], [7.215, 4.977, 10.594], [2.859, 2.192, 10.553], [10.188, 5.199, 8.77], [9.614, 4.097, 7.731], [0.774, 1.564, 12.026], [8.946, 6.193, 9.054], [3.477, 3.138, 6.695], [1.27, 7.777, 10.542], [4.702, 2.614, 8.777], [6.001, 4.671, 11.659], [8.368, 9.038, 11.252], [4.435, 2.505, 10.355], [4.295, 1.884, 7.392], [9.505, 0.561, 15.02], [2.595, 9.152, 6.347], [4.532, 5.652, 7.707], [8.241, 4.316, 5.398], [0.747, 9.041, 8.265], [10.452, 6.31, 12.223], [0.523, 7.812, 11.982], [7.826, 7.468, 11.11], [1.518, 8.395, 13.102], [8.18, 1.117, 6.36], [0.695, 7.567, 5.988], [9.844, 1.242, 8.37], [0.072, 10.287, 6.166], [0.232, 5.026, 5.518], [1.752, 10.328, 10.34], [2.716, 5.594, 5.932], [6.854, 4.629, 6.213], [5.634, 1.477, 6.58], [7.288, 1.22, 8.771], [5.809, 1.266, 14.089], [9.772, 1.103, 6.718], [9.776, 2.083, 12.261], [5.046, 8.304, 7.16], [3.22, 8.6, 8.889], [6.502, 3.677, 12.812], [7.597, 6.367, 9.9], [6.85, 6.189, 6.723], [1.755, 8.943, 9.534], [0.929, 5.877, 7.946], [10.278, 2.436, 5.92], [2.135, 1.01, 11.386], [7.044, 1.832, 7.275], [1.39, 7.661, 15.574], [2.749, 3.345, 22.503], [5.246, 1.617, 19.337], [1.5, 6.837, 24.089], [5.603, 5.092, 24.513], [8.324, 5.73, 16.667], [2.671, 10.217, 20.369], [0.353, 5.088, 24.515], [1.5, 3.339, 24.089], [6.617, 1.529, 20.753], [7.998, 3.339, 22.503], [6.756, 0.322, 18.556], [2.8, 5.352, 17.043], [9.412, 8.587, 22.985], [6.75, 3.34, 24.09], [3.819, 8.581, 20.884], [2.395, 3.24, 20.358], [0.356, 8.588, 24.509], [4.162, 8.591, 22.985], [5.277, 10.341, 22.699], [3.299, 8.316, 17.202], [2.635, 3.34, 16.742], [1.438, 1.436, 20.11], [0.355, 1.59, 24.512], [7.997, 6.842, 22.502], [9.138, 1.705, 20.779], [1.086, 3.43, 18.461], [2.63, 6.889, 20.376], [2.796, 5.093, 24.461], [7.768, 7.056, 20.449], [0.026, 6.836, 22.699], [1.438, 9.893, 18.334], [9.239, 8.648, 20.873], [3.854, 3.36, 18.85], [7.92, 10.372, 20.303], [4.764, 8.881, 13.188], [0.028, 3.34, 22.699], [2.746, 10.339, 22.501], [6.015, 5.475, 17.605], [9.413, 5.088, 22.986], [1.361, 8.631, 20.628], [3.892, 4.946, 20.88], [0.393, 1.269, 18.221], [-0.039, 9.804, 14.692], [8.047, 1.593, 24.461], [1.499, 10.338, 24.086], [0.002, 8.512, 19.199], [3.89, 1.619, 20.874], [2.153, 1.404, 17.134], [9.413, 1.59, 22.985], [5.604, 1.59, 24.514], [6.748, 6.84, 24.088], [7.937, 3.258, 20.401], [2.797, 8.59, 24.46], [7.399, 3.945, 17.136], [2.797, 1.591, 24.454], [6.552, 5.39, 20.348], [8.044, 5.091, 24.458], [4.162, 5.091, 22.986], [9.179, 4.977, 20.838], [8.048, 8.59, 24.461], [7.997, 10.341, 22.504], [-0.082, 5.146, 19.177], [5.276, 3.34, 22.7], [2.747, 6.84, 22.502], [5.605, 8.592, 24.512], [6.793, 8.687, 20.245], [0.024, 10.339, 22.699], [9.154, 6.896, 18.998], [4.165, 1.59, 22.983], [6.751, 10.34, 24.09], [5.276, 6.842, 22.698], [8.07, 10.345, 15.298], [6.383, 3.292, 18.912], [1.168, 6.81, 18.862], [3.971, 3.607, 13.504], [6.634, 4.385, 15.318], [9.46, 10.317, 18.864], [6.875, 6.833, 16.116], [5.044, 5.052, 19.219], [3.107, 6.77, 15.941], [5.041, 0.224, 12.601], [8.924, 3.703, 18.595], [6.292, 7.737, 12.866], [4.122, 6.628, 19.05], [6.773, 10.583, 16.642], [7.037, 1.986, 16.545], [7.009, 8.522, 16.91], [1.369, 4.984, 20.574], [4.415, 2.999, 16.055], [5.548, 3.11, 14.428], [2.885, 5.884, 14.259], [7.43, 7.237, 14.362], [2.482, 9.941, 15.192], [3.945, 0.128, 18.798], [1.807, 3.61, 14.982], [4.934, 10.494, 16.331], [3.155, 10.125, 16.967], [9.994, 1.305, 16.392]]}, "run_times": ["melt and quench of 2 cells with the learned potential PET-MAD, 64 runs (171 atoms): 2,475 to 5,397 s each on 4 vCPUs (AMD EPYC, Intel Xeon).", "r²SCAN relaxation, 128 runs (171 atoms): 139 to 2,448 s each on 16 vCPUs (AMD EPYC, Intel Xeon).", "HSE06 single point, 4 runs (171 atoms): 484 to 1,053 s each on 16 vCPUs (AMD EPYC, Intel Xeon)."]}